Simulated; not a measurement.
{"formula": "AgHgAt2", "space_group": "P-1", "property": "electric field gradients and quadrupole couplings", "method": {"name": "r²SCAN+rVV10", "program": "dft", "known_error": "These runs use's own PAW data, which differ from the ground state's."}, "notes": ["The gradients are for atoms at rest. Vzz is the tensor's principal value of largest size. A coupling is the size of eQVzz/h, for the isotope's tabulated quadrupole moment Q (Stone, IAEA, INDC(NDS)-0833, 2021). A site's number counts its element's sites in the structure's order.", "Spin–orbit coupling is left out, which can move the gradients at and beside Hg and At. In our tests it moved some heavy elements' by next to nothing, and Bi's in Bi₂Se₃ by over half.", "We haven't compared a gradient at Hg, At1 and At2 with measurement, so the known error doesn't cover it.", "The remaining notes are on the crystal's structure and ground state.", "Nearly all the compounds of At from which the hull is built are copies of like elements' compounds, so a missing competing phase is likelier than usual.", "Spin–orbit coupling, left out unless a result names it, is strong in At. In our r²SCAN tests it raised four astatides' formation energies by 0.2 eV per At atom, lowered KAtF₄'s by as much, and narrowed the astatides' gaps by up to 0.9 eV.", "The gap in r²SCAN+rVV10 is typically 20 to 30% too narrow, by our tests.", "With spin–orbit coupling a gap in r²SCAN+rVV10 is usually too narrow, so it needn't be nearer the real one than the gap without."], "caution": "Some of these results are doubtful; see the notes after them.", "structure": {"cell": {"a": 4.587, "b": 7.901, "c": 8.597, "alpha": 89.26, "beta": 74.57, "gamma": 72.55}, "sites": [["Ag", "2i", 0.1824, 0.1144, 0.0183], ["Hg", "2i", 0.3681, 0.8804, 0.5613], ["At", "2i", 0.049, 0.6356, 0.6893], ["At", "2i", 0.2809, 0.7686, 0.1691]], "relaxed_in": "r²SCAN+rVV10", "starting_structure": "a guess, made by putting other elements into another crystal's structure, with its cell estimated from like compounds, by learned potentials and a fit to DFT's volumes"}, "values": {"sites": {"Ag": {"Vzz_1e21_V_per_m2": 1.41, "asymmetry": 0.63}, "Hg": {"Vzz_1e21_V_per_m2": -51.5, "asymmetry": 0.06, "Vzz_axis": "along its bonds to At and Hg", "isotope": "201Hg", "quadrupole_coupling_size_MHz": 482, "highest_NQR_line_MHz": 241}, "At1": {"Vzz_1e21_V_per_m2": 107, "asymmetry": 0.37}, "At2": {"Vzz_1e21_V_per_m2": -59.1, "asymmetry": 0.92}}}, "ground_state": {"method": "r²SCAN+rVV10", "program": "dft", "energy_above_hull_meV_per_atom": 4, "magnetic_order": "none"}, "notes_on_the_results": {"notes": ["Where the asymmetry is near 1, Vzz's sign and axis say little."]}, "run_times": {"this_property": ["r²SCAN+rVV10 single point with electric field gradients (8 atoms, 160 k-points): 37 s on 4 vCPUs (Intel Xeon)."]}}